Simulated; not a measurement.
{"material": "amorphous SiO₂/largely crystalline HfO₂ with an oxide layer of 50% Ca and 50% Y", "family": "dipole layers between amorphous silica and largely crystalline hafnia", "design": {"dopant": "Ca", "codopant": "Y", "share": 50}, "added_cations_1e14_per_cm2": {"Ca": 3.63, "Y": 3.63}, "method": "Learned potentials made this structure. NEP89 quenched the two films, and PET-MAD relaxed them, and then, with every mass set to 25 u, melted the middle of the stack at 5000 K, held it at 3200 K for 4.5 ps, cooled it to 1400 K in 9 ps and then to 100 K, and relaxed it. r²SCAN at 500 eV (PAW, Γ point, dipole correction) then relaxed it for up to 12 steps, towards 0.12 eV/Å. Atoms tagged 0 stayed where the potentials put them, and those tagged 2 moved as one body. The undoped stacks' and crystalline oxides' values were calculated beforehand in the DFT code, with the same PAW files. A threshold shift is the vacuum step of a blank, which is the same stack with a layer of HfO₂, less this stack's.", "check_against_measurements": "This method missed its check: for six elements, differences between mean shifts were 0.32 V off, where 0.25 was allowed and predicting no change gives 0.44. That supports a large change's direction, and not its size. The other quantities are unchecked. No measured shift was compared for Ca. Measured with Y alone, in other stacks: −0.14 V for 0.1 nm of its oxide, and −0.22 V for 0.7 nm (Zheng et al., IEEE Transactions on Electron Devices, 2022).", "limits": "There is no silicon channel, gate metal or fixed charge, and the layer was put at the interface by hand. The potentials have no explicit long-range electrostatics. PET-MAD's energies favour large dipoles more than r²SCAN's do, so it probably exaggerates differences between layers. The slab's free faces can set its gap. The melt's height is fixed by an assumed volume for each oxide, which the added thickness mostly repeats.", "note": "This is one small glass. Its step scatters from glass to glass by 0.6 to 1.2 V, depending on the layer, so only the mean of many is a prediction. A state's shares are as the DFT code divides it among the atoms, and another division would give other shares.", "zero_of_the_shifts": "The blank only adds HfO₂ to HfO₂, which should shift nothing, yet its vacuum step lies 0.26 ± 0.05 V from that of the stack with no layer, for an unknown cause. So the zero of these shifts is unsure by about that much, and those from the blank were mostly more negative than the measured ones.", "threshold_shift_of_all_cells_V": {"mean": -0.735, "standard_error": 0.08, "cells": 128, "mean_from_the_stack_with_no_layer": -0.47}, "r2SCAN": {"vacuum_step_hafnia_less_silica_eV": -0.803, "slab_gap_eV": 4.186, "highest_filled_state_shares": {"Si": 0.01, "O": 0.92, "Hf": 0.01, "Ca": 0.02, "Y": 0.04}, "lowest_empty_state_shares": {"Si": 0.0, "O": 0.4, "Hf": 0.59, "Ca": 0.0, "Y": 0.0}, "threshold_shift_V": -1.05, "largest_force_left_eV_per_angstrom": 0.082, "dopants": {"Ca": {"effective_coordination_number": 5.69, "oxygen_bond_angstrom": 2.373, "share_of_its_oxygens_on_Si": 0.42, "share_of_its_oxygens_on_Hf": 0.63}, "Y": {"effective_coordination_number": 4.67, "oxygen_bond_angstrom": 2.238, "share_of_its_oxygens_on_Si": 0.21, "share_of_its_oxygens_on_Hf": 0.79}}, "Si_O_Si_bridges": 44, "oxygens_on_one_Si": 8, "O_O_bonds": 0}, "structure_from_the_learned_potentials": {"cell_angstrom": [10.5, 10.5, 29.0], "elements": "Si Si Si O O O O O Si O O O O O O O O O Si O Si O O O Si O O O O O Si O Si O O Si Si O Si Si Si O O O Si O O O Si O O Si O Si Si O O O O O O O O Si O O O Si Si O Si Si Hf O O Hf Hf O Hf O O O O O O Hf O Hf O Hf Hf O O Hf Hf O O O O Hf O O Hf O O O O Hf Hf Hf O Hf O O O O O Hf O O O O O Hf O Hf Hf O Hf O O O Hf O Hf O O O O O Hf O O O Ca O O Ca O O Y O Ca Y O Y Y O O O O Ca", "tags": "101000110010010110110100101010110101100011110110011011010001100101011000122122212221121222221212122211121121112211112121112121221111222221211121111111111111111111", "positions_angstrom": [[5.068, 9.449, 10.891], [5.356, 6.507, 5.947], [5.475, 1.654, 9.309], [4.18, 5.397, 5.786], [1.628, 4.806, 5.715], [1.114, 8.47, 7.881], [4.836, 2.66, 10.384], [4.002, 3.986, 12.486], [8.049, 5.33, 6.159], [6.78, 2.412, 8.612], [8.292, 1.242, 13.062], [6.089, 2.103, 6.095], [2.906, 4.525, 8.011], [2.884, 1.8, 13.176], [0.042, 10.028, 6.083], [8.982, 3.338, 11.819], [6.431, 4.252, 11.806], [6.75, 5.894, 5.354], [3.125, 5.549, 9.244], [3.433, 9.374, 10.896], [1.043, 8.726, 6.289], [5.449, 8.179, 9.901], [2.514, 9.02, 5.73], [9.442, 9.755, 8.415], [0.421, 1.805, 9.628], [4.476, 9.098, 7.633], [5.685, 0.269, 10.15], [7.927, 3.803, 6.668], [1.63, 10.153, 12.55], [8.487, 1.21, 6.864], [9.68, 4.323, 10.712], [1.765, 1.457, 10.55], [0.017, 8.71, 9.039], [10.25, 5.549, 11.612], [3.513, 2.834, 6.074], [1.758, 1.225, 12.177], [9.375, 1.736, 12.019], [0.571, 7.324, 5.629], [4.574, 1.642, 6.447], [4.758, 7.742, 8.467], [3.568, 3.189, 13.813], [9.671, 1.148, 10.528], [6.172, 0.374, 14.86], [4.99, 2.847, 14.575], [0.358, 5.767, 6.068], [0.237, 3.4, 9.877], [0.822, 9.315, 10.274], [5.62, 6.753, 7.53], [9.351, 6.058, 8.594], [1.851, 5.616, 10.211], [8.735, 4.956, 9.595], [4.083, 9.208, 6.053], [4.43, 5.197, 10.148], [1.37, 5.989, 11.715], [9.804, 0.37, 7.287], [9.715, 7.377, 9.446], [4.896, 7.964, 5.328], [0.142, 5.61, 7.689], [4.504, 1.344, 8.051], [3.94, 9.518, 14.672], [1.836, 5.146, 12.924], [0.369, 1.413, 7.991], [4.37, 0.25, 5.629], [4.973, 4.071, 11.191], [9.456, 5.36, 5.332], [1.67, 7.568, 11.97], [3.315, 7.041, 8.634], [1.941, 9.036, 11.406], [5.498, 9.511, 14.142], [8.207, 6.273, 7.48], [3.06, 4.377, 6.387], [7.349, 2.369, 7.076], [3.222, 8.401, 16.15], [9.937, 5.164, 23.616], [6.44, 7.97, 23.671], [8.094, 5.623, 19.108], [1.19, 9.122, 23.24], [9.939, 10.414, 23.617], [8.187, 3.871, 23.245], [7.272, 2.445, 16.614], [1.189, 7.652, 21.85], [1.187, 5.127, 21.658], [2.937, 5.164, 23.611], [2.915, 3.859, 19.998], [10.355, 8.998, 19.204], [2.939, 1.288, 22.141], [5.161, 0.009, 17.434], [8.19, 9.121, 23.244], [6.435, 2.721, 23.672], [6.438, 1.285, 22.147], [1.188, 3.872, 23.239], [8.186, 2.4, 21.858], [8.097, 0.047, 17.997], [2.939, 6.538, 22.141], [8.364, 9.568, 19.65], [4.697, 10.377, 21.659], [6.026, 6.333, 19.828], [2.939, 7.974, 23.667], [4.694, 5.128, 21.66], [4.689, 3.871, 23.242], [2.939, 1.209, 20.01], [3.282, 1.838, 16.519], [1.226, 10.373, 19.54], [8.189, 7.651, 21.855], [8.182, 7.757, 18.763], [2.472, 3.708, 14.887], [8.188, 5.124, 21.661], [1.406, 5.33, 19.463], [9.131, 3.981, 16.409], [5.334, 1.707, 16.401], [4.691, 7.652, 21.853], [9.936, 1.285, 22.144], [1.511, 6.566, 17.835], [1.314, 3.954, 17.949], [0.178, 5.144, 15.809], [4.83, 2.362, 18.527], [8.188, 10.375, 21.662], [4.828, 0.368, 19.418], [6.438, 5.162, 23.618], [9.831, 0.921, 20.048], [3.164, 9.32, 19.368], [9.168, 3.927, 18.439], [1.187, 10.377, 21.657], [2.202, 5.173, 16.388], [9.942, 7.973, 23.668], [4.521, 7.809, 19.411], [4.692, 9.122, 23.242], [1.186, 2.4, 21.85], [2.73, 2.589, 18.41], [8.229, 5.849, 17.059], [6.051, 9.127, 19.577], [6.758, 4.006, 19.357], [6.44, 6.535, 22.145], [4.689, 2.402, 21.852], [9.938, 6.536, 22.143], [6.439, 10.412, 23.62], [2.94, 10.414, 23.61], [1.248, 1.164, 18.038], [2.936, 2.724, 23.665], [3.098, 6.436, 20.039], [4.82, 4.523, 19.485], [4.609, 7.719, 17.462], [9.939, 2.723, 23.669], [10.008, 6.081, 19.908], [6.699, 8.752, 17.105], [8.279, 4.431, 14.565], [0.36, 1.88, 12.759], [0.255, 4.056, 13.827], [6.241, 8.228, 14.774], [1.49, 9.327, 16.478], [1.438, 0.972, 15.892], [8.876, 8.623, 15.882], [7.958, 6.802, 14.903], [8.019, 2.178, 18.923], [3.846, 4.686, 17.683], [7.006, 3.098, 13.496], [10.13, 7.749, 17.392], [5.558, 9.466, 12.458], [2.799, 6.73, 15.353], [10.076, 2.209, 15.719], [6.553, 1.111, 20.12], [8.446, 0.456, 15.581]]}, "structure_after_r2SCAN": {"cell_angstrom": [10.5, 10.5, 29.0], "elements": "Si Si Si O O O O O Si O O O O O O O O O Si O Si O O O Si O O O O O Si O Si O O Si Si O Si Si Si O O O Si O O O Si O O Si O Si Si O O O O O O O O Si O O O Si Si O Si Si Hf O O Hf Hf O Hf O O O O O O Hf O Hf O Hf Hf O O Hf Hf O O O O Hf O O Hf O O O O Hf Hf Hf O Hf O O O O O Hf O O O O O Hf O Hf Hf O Hf O O O Hf O Hf O O O O O Hf O O O Ca O O Ca O O Y O Ca Y O Y Y O O O O Ca", "tags": "101000110010010110110100101010110101100011110110011011010001100101011000122122212221121222221212122211121121112211112121112121221111222221211121111111111111111111", "positions_angstrom": [[5.072, 9.438, 10.796], [5.356, 6.507, 5.947], [5.485, 1.645, 9.297], [4.18, 5.397, 5.786], [1.628, 4.806, 5.715], [1.114, 8.47, 7.881], [4.837, 2.628, 10.376], [3.928, 4.059, 12.339], [8.049, 5.33, 6.159], [6.78, 2.412, 8.612], [8.509, 1.088, 12.968], [6.089, 2.103, 6.095], [2.906, 4.525, 8.011], [3.14, 1.703, 12.926], [0.042, 10.028, 6.083], [9.04, 3.237, 11.712], [6.456, 4.161, 11.815], [6.75, 5.894, 5.354], [3.218, 5.526, 9.246], [3.436, 9.409, 10.716], [1.043, 8.726, 6.289], [5.489, 8.152, 9.864], [2.514, 9.02, 5.73], [9.442, 9.755, 8.415], [0.513, 1.796, 9.573], [4.476, 9.098, 7.633], [5.736, 0.248, 10.088], [7.927, 3.803, 6.668], [1.71, 10.164, 12.469], [8.487, 1.21, 6.864], [9.749, 4.27, 10.663], [1.901, 1.441, 10.396], [0.017, 8.71, 9.039], [10.392, 5.424, 11.596], [3.513, 2.834, 6.074], [1.928, 1.211, 12.016], [9.536, 1.672, 11.934], [0.571, 7.324, 5.629], [4.574, 1.642, 6.447], [4.758, 7.742, 8.467], [3.692, 3.111, 13.625], [9.795, 1.095, 10.448], [6.264, 0.31, 14.542], [5.12, 2.825, 14.356], [0.358, 5.767, 6.068], [0.304, 3.386, 9.803], [0.809, 9.376, 10.238], [5.62, 6.753, 7.53], [9.351, 6.058, 8.594], [2.046, 5.492, 10.329], [8.769, 4.952, 9.606], [4.083, 9.208, 6.053], [4.602, 5.177, 10.025], [1.474, 5.999, 11.76], [9.804, 0.37, 7.287], [9.732, 7.368, 9.454], [4.896, 7.964, 5.328], [0.142, 5.61, 7.689], [4.504, 1.344, 8.051], [4.038, 9.407, 14.656], [1.88, 5.42, 13.133], [0.369, 1.413, 7.991], [4.37, 0.25, 5.629], [5.025, 4.059, 11.141], [9.456, 5.36, 5.332], [1.674, 7.598, 11.815], [3.315, 7.041, 8.634], [1.976, 9.058, 11.302], [5.543, 9.406, 14.001], [8.207, 6.273, 7.48], [3.06, 4.377, 6.387], [7.349, 2.369, 7.076], [3.415, 8.348, 16.249], [10.158, 4.85, 23.21], [6.661, 7.657, 23.266], [8.27, 5.398, 18.769], [1.412, 8.808, 22.835], [10.16, 10.1, 23.212], [8.409, 3.557, 22.839], [7.435, 2.304, 16.198], [1.41, 7.338, 21.444], [1.408, 4.814, 21.252], [3.159, 4.85, 23.206], [3.137, 3.595, 19.625], [10.545, 8.729, 18.88], [3.16, 0.974, 21.736], [5.362, -0.237, 17.052], [8.412, 8.807, 22.839], [6.657, 2.407, 23.267], [6.659, 0.971, 21.741], [1.409, 3.558, 22.834], [8.407, 2.086, 21.453], [8.308, -0.173, 17.602], [3.161, 6.224, 21.736], [8.578, 9.327, 19.259], [4.918, 10.063, 21.254], [6.28, 6.086, 19.499], [3.161, 7.66, 23.262], [4.915, 4.814, 21.254], [4.91, 3.558, 22.836], [3.135, 0.893, 19.586], [3.428, 1.58, 16.161], [1.404, 10.128, 19.053], [8.41, 7.337, 21.45], [8.404, 7.517, 18.376], [2.532, 3.519, 14.66], [8.409, 4.811, 21.256], [1.606, 5.116, 19.104], [9.276, 3.822, 16.133], [5.478, 1.545, 16.098], [4.912, 7.338, 21.448], [10.158, 0.972, 21.739], [1.766, 6.435, 17.573], [1.511, 3.803, 17.592], [0.303, 5.107, 15.636], [5.013, 2.118, 18.152], [8.409, 10.062, 21.256], [5.042, 0.137, 19.009], [6.659, 4.848, 23.213], [10.034, 0.656, 19.645], [3.397, 9.033, 18.707], [9.378, 3.716, 18.137], [1.408, 10.063, 21.252], [2.389, 5.112, 16.055], [10.163, 7.66, 23.262], [4.798, 7.566, 19.116], [4.914, 8.808, 22.837], [1.408, 2.087, 21.445], [2.891, 2.39, 18.024], [8.251, 5.577, 16.737], [6.298, 8.903, 19.202], [6.944, 3.748, 18.963], [6.661, 6.222, 21.74], [4.91, 2.088, 21.447], [10.159, 6.223, 21.738], [6.66, 10.098, 23.215], [3.161, 10.1, 23.205], [1.349, 1.069, 17.694], [3.158, 2.41, 23.26], [3.368, 6.156, 19.653], [5.013, 4.288, 19.085], [4.949, 7.366, 17.204], [10.16, 2.41, 23.264], [10.214, 5.843, 19.541], [6.928, 8.46, 16.804], [8.502, 4.324, 14.267], [0.552, 1.916, 12.585], [0.367, 4.018, 13.661], [6.392, 8.15, 14.525], [1.569, 9.205, 16.424], [1.546, 0.778, 15.562], [9.059, 8.369, 15.516], [8.046, 6.62, 14.546], [8.267, 1.934, 18.586], [4.02, 4.427, 17.277], [7.168, 2.935, 13.416], [10.343, 7.515, 17.009], [5.508, 9.392, 12.341], [3.052, 6.762, 15.26], [10.22, 2.058, 15.42], [6.771, 0.861, 19.713], [8.577, 0.225, 15.262]]}, "run_times": ["melt and quench of 2 cells with the learned potential PET-MAD, 64 runs (162 atoms): 2,284 to 5,014 s each on 4 vCPUs (AMD EPYC, Intel Xeon).", "r²SCAN relaxation, 128 runs (162 atoms): 101 to 951 s each on 16 vCPUs (AMD EPYC, Intel Xeon).", "HSE06 single point, 4 runs (162 atoms): 421 to 576 s each on 16 vCPUs (AMD EPYC)."]}